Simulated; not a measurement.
{"material": "Pb(001) on N-ended MoN(11−20) (δ-MoN structure)", "family": "metal films on conducting carbides and nitrides", "design": {"metal": "Pb(001)", "substrate": "MoN(11-20):N"}, "interface": "Pb(001) on N-ended MoN(11−20) (δ-MoN structure)", "metal_structure": "fcc", "model": "A clean film on a clean face, at 0 K. It is strained to a common cell with at least six of its atoms to a layer, and never to a smaller one or a multiple of that, even where the two lattices match, so it usually meets the face at many different sites. The work of adhesion is the work to part them, or twice the metal's surface energy if that is less. The contact angle follows from it by the Young–Dupré equation.", "method": "r²SCAN+rVV10 with PAW at 450 eV, in the DFT code. The learned potential PET-MAD searched for the face's reconstruction and the film's placing, and DFT relaxed the lowest that it found, with the ceramic's lower half held and the film's outer layers rigid. There is no dipole correction. Each material's crystal and surface energy, and an insulator's band edges, were calculated once beforehand, and aren't among this design's timed runs.", "check_against_measurements": {"summary": "The work of adhesion was compared with published wetting, mostly read at second hand (Samsonov 1980, Xiao 1996, Nicholas 1998, Frage 2002, and others). Nearly all is of liquid drops, whose works were divided by 0.78, the median ratio of the liquids' measured tensions to the calculated surface energies. Only six pairs on these crystals were scored, too few for a verdict. Changes between Ag, Cu, Co and Ni on TiN were 0.89 J/m² off, against 1.68 for predicting none. The one change of substrate was 2.7 J/m² off, against a single doubtful angle for Co on ZrN, so the least change is supported only for a change of metal. On TiN and TiC, Ag, Cu, Co and Sn came out 0.5 to 1.2 J/m² too high. Pairs that reacted in the laboratory or were disputed were left out, though some are allowed here, such as Co on TiC. The angle was not scored, and the height is unchecked. Those six are all on the rock salt structure. Two that were found later, Cu on Mo₂C and Ag on Ti₂SnC, were missed by 0.1 and 0.2 J/m². The second was calculated to wet fully, so its value is just twice silver's surface energy. The other structures are unchecked, as are films of Sb, Bi and compounds.", "properties": {"work of adhesion": {"bar": "missed, with an error in a change of 1.30 J/m² where at most 0.45 was allowed, on 4 independent changes where 8 were needed", "least_change_taken_as_resolved": "1.5 J/m²"}}}, "warnings": ["This face's ending names its highest atoms, or an ionic crystal's highest cation, which needn't make up its whole outer plane.", "To fit the cell, the film is strained by over 7% in one direction, far more than a thick film would hold. The work to part is that strained film's, while the metal's surface energy, which sets the contact angle and caps the work of adhesion, is the unstrained one."], "work_of_adhesion_J_per_m2": 0.63, "work_to_part_J_per_m2": 0.63, "work_to_part_before_sides_relax_J_per_m2": 0.74, "work_to_part_by_PET_MAD_J_per_m2": 0.4, "given_back_as_sides_relax_J_per_m2": {"film": 0.07, "ceramic": 0.05}, "contact_angle_degrees": 70, "metal_surface_energy_J_per_m2": 0.47, "ceramic_surface_energy_mean_of_both_faces_J_per_m2": 2.89, "first_layer_above_highest_ceramic_atom_angstrom": 1.94, "first_layer_to_nearest_ceramic_atom": {"Pb–Mo": {"least_angstrom": 3.39, "mean_angstrom": 3.69, "film_atoms": 9, "film_atoms_near_the_least": 5, "near_means_within_angstrom": 0.35}, "Pb–N": {"least_angstrom": 2.48, "mean_angstrom": 2.86, "film_atoms": 9, "film_atoms_near_the_least": 4, "near_means_within_angstrom": 0.35}}, "in_the_top_angstrom_of_a_cell_of_the_bare_face": "2 N", "area_angstrom2": 111.6, "film_principal_strains": [0.0714, -0.0567], "angle_as_laid_between_film_shortest_in_plane_bond_and_face_shortest_repeat_degrees": 0.0, "k_mesh": [3, 2, 1], "crystals": ["MoN is indexed in P63mc, with a = 5.723 Å, c = 5.630 Å, as DFT relaxed it. It started from the Crystallography Open Database's entry 1532798, which PET-MAD relaxed first."], "structure_relaxed_by_PET_MAD": {"cell_angstrom": [[9.913, 0.0, 0.0], [0.0, 11.26, 0.0], [0.0, 0.0, 28.816]], "elements": ["Mo", "Mo", "Mo", "Mo", "N", "N", "N", "N", "N", "N", "N", "N", "Mo", "Mo", "Mo", "Mo", "Mo", "Mo", "N", "N", "N", "N", "N", "N", "Mo", "Mo", "Mo", "Mo", "N", "N", "Mo", "Mo", "Mo", "Mo", "Mo", "Mo", "N", "N", "N", "N", "N", "N", "N", "N", "Mo", "Mo", "Mo", "Mo", "N", "N", "N", "N", "N", "N", "Mo", "Mo", "Mo", "Mo", "Mo", "Mo", "Mo", "Mo", "N", "N", "Mo", "Mo", "Mo", "Mo", "N", "N", "N", "N", "N", "N", "N", "N", "Mo", "Mo", "Mo", "Mo", "N", "N", "N", "N", "Mo", "Mo", "N", "N", "Mo", "Mo", "Mo", "Mo", "Mo", "Mo", "N", "N", "Pb", "Pb", "Pb", "Pb", "Pb", "Pb", "Pb", "Pb", "Pb", "Pb", "Pb", "Pb", "Pb", "Pb", "Pb", "Pb", "Pb", "Pb", "Pb", "Pb", "Pb", "Pb", "Pb", "Pb", "Pb", "Pb", "Pb", "Pb", "Pb", "Pb", "Pb", "Pb", "Pb", "Pb", "Pb", "Pb"], "positions_angstrom": [[2.418, 2.749, 12.481], [2.454, 8.405, 12.508], [7.494, 11.198, 12.472], [7.48, 5.588, 12.502], [5.953, 4.281, 12.494], [5.959, 9.904, 12.492], [3.967, 1.468, 12.492], [3.972, 7.076, 12.491], [7.593, 1.37, 13.733], [7.563, 7.021, 13.741], [2.214, 4.196, 13.732], [2.422, 9.829, 13.756], [2.505, 11.262, 12.484], [2.471, 5.652, 12.449], [7.43, 2.826, 12.474], [7.426, 8.457, 12.448], [5.085, 2.836, 11.215], [5.075, 8.464, 11.207], [3.284, 4.131, 11.152], [3.285, 9.768, 11.146], [6.63, 1.323, 11.148], [6.625, 6.946, 11.145], [0.929, 1.396, 12.433], [0.926, 7.058, 12.437], [0.01, 5.655, 11.175], [0.017, 11.284, 11.181], [9.899, 2.839, 11.171], [9.912, 8.459, 11.189], [9.006, 4.235, 12.465], [8.994, 9.843, 12.419], [4.839, 0.02, 11.207], [4.829, 5.646, 11.217], [7.354, 2.822, 9.74], [7.353, 8.449, 9.729], [2.569, 0.006, 9.735], [2.558, 5.635, 9.738], [0.775, 4.261, 9.755], [0.776, 9.887, 9.763], [9.142, 1.441, 9.758], [9.139, 7.083, 9.757], [4.125, 1.458, 9.738], [4.123, 7.082, 9.737], [5.792, 4.271, 9.738], [5.792, 9.9, 9.737], [7.503, 0.009, 9.601], [7.503, 5.639, 9.601], [2.41, 2.824, 9.601], [2.41, 8.454, 9.601], [8.261, 4.091, 8.288], [8.261, 9.72, 8.288], [1.652, 1.276, 8.288], [1.652, 6.906, 8.288], [6.608, 1.454, 8.288], [6.608, 7.084, 8.288], [0.136, 2.824, 8.288], [0.136, 8.454, 8.288], [4.957, 5.61, 8.288], [4.957, 11.239, 8.288], [4.957, 2.795, 8.288], [4.957, 8.424, 8.288], [9.777, 0.009, 8.288], [9.777, 5.639, 8.288], [3.305, 4.269, 8.288], [3.305, 9.899, 8.288], [2.448, 2.814, 6.882], [2.448, 8.444, 6.882], [7.464, 11.259, 6.88], [7.464, 5.629, 6.88], [5.84, 4.258, 6.889], [5.84, 9.887, 6.889], [4.072, 1.442, 6.888], [4.072, 7.072, 6.888], [9.051, 1.497, 6.86], [9.051, 7.127, 6.86], [0.861, 4.312, 6.861], [0.861, 9.941, 6.861], [2.514, 0.013, 6.649], [2.514, 5.643, 6.649], [7.398, 2.829, 6.65], [7.398, 8.459, 6.65], [3.426, 4.157, 5.532], [3.426, 9.786, 5.532], [1.543, 1.341, 5.5], [1.543, 6.97, 5.5], [5.072, 2.771, 5.676], [5.072, 8.401, 5.676], [6.487, 1.341, 5.532], [6.487, 6.971, 5.532], [9.75, 5.536, 5.665], [9.75, 11.166, 5.665], [0.164, 2.721, 5.664], [0.164, 8.351, 5.664], [4.842, 11.216, 5.676], [4.842, 5.586, 5.676], [8.369, 4.157, 5.5], [8.369, 9.787, 5.5], [13.096, 11.681, 15.788], [13.112, 7.993, 15.792], [13.34, 15.544, 15.872], [9.823, 11.983, 15.505], [9.823, 7.824, 15.609], [9.93, 15.505, 14.967], [16.374, 11.796, 15.815], [16.405, 7.917, 15.832], [16.532, 15.445, 15.917], [14.814, 13.57, 18.298], [14.73, 9.856, 18.269], [14.843, 6.157, 18.315], [11.496, 13.754, 17.97], [11.429, 9.864, 18.017], [11.491, 6.017, 18.04], [8.24, 13.563, 18.097], [8.197, 9.901, 18.005], [8.234, 6.086, 18.075], [13.203, 11.742, 20.839], [13.203, 7.988, 20.839], [13.203, 15.495, 20.839], [9.898, 11.742, 20.839], [9.898, 7.988, 20.839], [9.898, 15.495, 20.839], [16.507, 11.742, 20.839], [16.507, 7.988, 20.839], [16.507, 15.495, 20.839], [14.855, 13.618, 23.316], [14.855, 9.865, 23.316], [14.855, 6.112, 23.316], [11.55, 13.618, 23.316], [11.55, 9.865, 23.316], [11.55, 6.112, 23.316], [8.246, 13.618, 23.316], [8.246, 9.865, 23.316], [8.246, 6.112, 23.316]]}, "structure_relaxed_by_DFT": {"cell_angstrom": [[9.913, 0.0, 0.0], [0.0, 11.26, 0.0], [0.0, 0.0, 28.816]], "elements": ["Mo", "Mo", "Mo", "Mo", "N", "N", "N", "N", "N", "N", "N", "N", "Mo", "Mo", "Mo", "Mo", "Mo", "Mo", "N", "N", "N", "N", "N", "N", "Mo", "Mo", "Mo", "Mo", "N", "N", "Mo", "Mo", "Mo", "Mo", "Mo", "Mo", "N", "N", "N", "N", "N", "N", "N", "N", "Mo", "Mo", "Mo", "Mo", "N", "N", "N", "N", "N", "N", "Mo", "Mo", "Mo", "Mo", "Mo", "Mo", "Mo", "Mo", "N", "N", "Mo", "Mo", "Mo", "Mo", "N", "N", "N", "N", "N", "N", "N", "N", "Mo", "Mo", "Mo", "Mo", "N", "N", "N", "N", "Mo", "Mo", "N", "N", "Mo", "Mo", "Mo", "Mo", "Mo", "Mo", "N", "N", "Pb", "Pb", "Pb", "Pb", "Pb", "Pb", "Pb", "Pb", "Pb", "Pb", "Pb", "Pb", "Pb", "Pb", "Pb", "Pb", "Pb", "Pb", "Pb", "Pb", "Pb", "Pb", "Pb", "Pb", "Pb", "Pb", "Pb", "Pb", "Pb", "Pb", "Pb", "Pb", "Pb", "Pb", "Pb", "Pb"], "positions_angstrom": [[2.409, 2.758, 12.45], [2.432, 8.42, 12.503], [7.497, 11.205, 12.443], [7.463, 5.588, 12.496], [5.943, 4.285, 12.504], [5.968, 9.921, 12.492], [3.948, 1.49, 12.495], [3.953, 7.099, 12.49], [7.57, 1.348, 13.729], [7.554, 6.988, 13.75], [2.241, 4.182, 13.717], [2.388, 9.826, 13.759], [2.527, 11.251, 12.503], [2.507, 5.646, 12.471], [7.378, 2.811, 12.504], [7.393, 8.442, 12.485], [5.103, 2.875, 11.198], [5.103, 8.504, 11.199], [3.275, 4.126, 11.146], [3.276, 9.752, 11.151], [6.631, 1.314, 11.14], [6.636, 6.933, 11.149], [0.97, 1.397, 12.433], [0.965, 7.029, 12.439], [0.021, 5.634, 11.18], [0.055, 11.281, 11.176], [9.844, 2.843, 11.176], [9.888, 8.448, 11.179], [8.933, 4.216, 12.478], [8.933, 9.831, 12.426], [4.806, 0.06, 11.195], [4.804, 5.69, 11.202], [7.325, 2.822, 9.767], [7.327, 8.448, 9.767], [2.587, 0.003, 9.764], [2.578, 5.635, 9.763], [0.769, 4.26, 9.762], [0.774, 9.89, 9.76], [9.138, 1.444, 9.761], [9.14, 7.077, 9.762], [4.135, 1.46, 9.738], [4.132, 7.086, 9.739], [5.777, 4.274, 9.738], [5.775, 9.903, 9.738], [7.503, 0.009, 9.601], [7.503, 5.639, 9.601], [2.41, 2.824, 9.601], [2.41, 8.454, 9.601], [8.261, 4.091, 8.288], [8.261, 9.72, 8.288], [1.652, 1.276, 8.288], [1.652, 6.906, 8.288], [6.608, 1.454, 8.288], [6.608, 7.084, 8.288], [0.136, 2.824, 8.288], [0.136, 8.454, 8.288], [4.957, 5.61, 8.288], [4.957, 11.239, 8.288], [4.957, 2.795, 8.288], [4.957, 8.424, 8.288], [9.777, 0.009, 8.288], [9.777, 5.639, 8.288], [3.305, 4.269, 8.288], [3.305, 9.899, 8.288], [2.448, 2.814, 6.882], [2.448, 8.444, 6.882], [7.464, 11.259, 6.88], [7.464, 5.629, 6.88], [5.84, 4.258, 6.889], [5.84, 9.887, 6.889], [4.072, 1.442, 6.888], [4.072, 7.072, 6.888], [9.051, 1.497, 6.86], [9.051, 7.127, 6.86], [0.861, 4.312, 6.861], [0.861, 9.941, 6.861], [2.514, 0.013, 6.649], [2.514, 5.643, 6.649], [7.398, 2.829, 6.65], [7.398, 8.459, 6.65], [3.426, 4.157, 5.532], [3.426, 9.786, 5.532], [1.543, 1.341, 5.5], [1.543, 6.97, 5.5], [5.072, 2.771, 5.676], [5.072, 8.401, 5.676], [6.487, 1.341, 5.532], [6.487, 6.971, 5.532], [9.75, 5.536, 5.665], [9.75, 11.166, 5.665], [0.164, 2.721, 5.664], [0.164, 8.351, 5.664], [4.842, 11.216, 5.676], [4.842, 5.586, 5.676], [8.369, 4.157, 5.5], [8.369, 9.787, 5.5], [13.113, 11.682, 15.797], [13.276, 7.727, 15.702], [13.528, 15.529, 15.776], [9.922, 11.928, 15.624], [9.971, 7.616, 15.444], [10.047, 15.483, 15.35], [16.379, 11.81, 15.804], [16.544, 8.198, 15.847], [16.712, 15.378, 15.944], [14.877, 13.596, 18.319], [14.674, 9.899, 18.289], [14.985, 6.169, 18.235], [11.577, 13.817, 17.975], [11.448, 9.636, 17.808], [11.597, 5.979, 18.056], [8.323, 13.492, 18.169], [8.255, 10.049, 18.148], [8.309, 6.235, 18.017], [13.211, 11.746, 20.719], [13.211, 7.992, 20.719], [13.211, 15.499, 20.719], [9.907, 11.746, 20.719], [9.907, 7.992, 20.719], [9.907, 15.499, 20.719], [16.516, 11.746, 20.719], [16.516, 7.992, 20.719], [16.516, 15.499, 20.719], [14.863, 13.622, 23.196], [14.863, 9.869, 23.196], [14.863, 6.116, 23.196], [11.559, 13.622, 23.196], [11.559, 9.869, 23.196], [11.559, 6.116, 23.196], [8.254, 13.622, 23.196], [8.254, 9.869, 23.196], [8.254, 6.116, 23.196]]}, "run_times": ["search of a film's placings with PET-MAD (132 atoms): 78 s on 16 vCPUs (AMD EPYC).", "r²SCAN+rVV10 relaxation of a slab, 5 runs (36 to 132 atoms): 26 to 764 s each on 16 vCPUs (AMD EPYC, Intel Xeon)."]}